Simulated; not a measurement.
{"material": "amorphous Ge₂₂S₆₅Se₁₃", "nominal_atomic_percent": {"Ge": 22.0, "S": 65.0, "Se": 13.0}, "how_its_cells_were_made": "A learned potential (a NEP) cooled 6 melts of about 100 atoms (starting temperature 1200 K) at 0.7 K/ps, under 0.3 GPa, and another, PET-MAD, annealed them. VASP, in r²SCAN+rVV10 without spin, then relaxed each glass's atoms and volume at 0 K. The melts were cooled under a load, which was chosen to bring six trial glasses near their measured densities. So fast a quench leaves more disorder than a real glass has, and the composition may really crystallise or unmix.", "cell": "Number 2 of 6. One cell's values scatter about the glass's.", "atoms_in_the_cell": {"Ge": 22, "S": 65, "Se": 13}, "structure": {"method": "A learned potential's quench, last relaxed in r²SCAN+rVV10 by our DFT code.", "cubic_cell_side_angstrom": 14.083, "positions_angstrom": {"Ge": [[8.68, 12.23, 11.59], [2.33, 4.94, 4.24], [5.43, 4.05, 5.21], [1.42, 0.44, 9.09], [8.25, 9.46, 7.07], [2.4, 12.5, 6.54], [6.15, 9.55, 2.73], [7.5, 0.57, 13.66], [13.97, 6.8, 5.73], [5.91, 13.95, 10.71], [6.74, 4.31, 8.56], [10.79, 14.01, 3.85], [0.27, 6.39, 9.18], [3.99, 0.58, 13.6], [10.72, 10.84, 9.25], [7.27, 7.27, 0.07], [12.68, 12.84, 1.16], [4.26, 8.53, 13.02], [5.42, 11.14, 5.86], [2.3, 7.31, 11.13], [14.0, 12.14, 8.85], [8.91, 2.17, 2.37]], "S": [[13.44, 4.34, 9.23], [7.5, 11.49, 6.57], [4.34, 5.83, 4.41], [10.99, 2.03, 3.15], [5.81, 4.79, 10.54], [4.32, 13.12, 12.05], [5.07, 10.93, 1.34], [11.83, 6.61, 5.09], [12.82, 10.63, 9.96], [6.82, 1.03, 7.54], [1.69, 2.46, 11.93], [3.38, 9.27, 11.11], [10.62, 12.73, 2.02], [4.0, 11.31, 7.59], [11.5, 4.51, 9.98], [13.94, 13.71, 4.0], [4.87, 4.15, 7.37], [0.94, 4.86, 6.01], [10.38, 13.71, 11.29], [1.27, 6.28, 2.76], [8.42, 5.75, 8.15], [13.72, 8.6, 0.42], [13.43, 0.75, 0.31], [2.49, 6.13, 9.25], [12.64, 11.54, 13.38], [7.55, 4.83, 11.78], [5.75, 0.9, 0.9], [4.6, 2.37, 3.96], [11.36, 5.23, 11.86], [11.69, 4.86, 3.98], [4.99, 12.97, 4.65], [7.97, 12.44, 13.68], [7.64, 4.18, 4.93], [8.03, 2.5, 8.33], [10.43, 9.4, 7.59], [2.45, 13.69, 0.83], [1.81, 12.51, 10.0], [2.99, 12.58, 4.37], [8.05, 10.64, 3.1], [2.21, 2.34, 9.93], [10.38, 12.72, 8.11], [9.55, 10.23, 11.07], [7.13, 1.44, 11.66], [13.29, 0.18, 8.9], [0.47, 11.39, 6.8], [1.09, 1.08, 1.32], [8.3, 8.07, 5.29], [12.05, 3.76, 13.24], [2.2, 0.58, 7.0], [3.49, 2.65, 12.91], [12.35, 13.34, 5.26], [2.57, 2.7, 4.11], [6.81, 5.07, 13.65], [13.75, 7.9, 7.65], [9.48, 7.19, 13.85], [6.46, 8.74, 12.71], [11.29, 5.33, 2.06], [8.92, 14.01, 5.02], [0.26, 10.52, 13.85], [9.3, 9.15, 3.89], [6.37, 7.41, 2.1], [9.94, 0.24, 9.42], [9.17, 1.91, 0.16], [7.1, 12.21, 10.06], [8.19, 7.2, 9.56]], "Se": [[7.59, 0.4, 3.32], [1.2, 8.02, 4.14], [6.77, 8.65, 8.72], [4.87, 9.17, 4.71], [14.03, 7.44, 11.27], [7.89, 4.31, 2.74], [12.04, 8.93, 1.76], [0.17, 11.94, 2.66], [13.1, 4.94, 0.66], [5.03, 0.93, 8.81], [3.29, 6.37, 13.06], [3.39, 9.58, 0.9], [10.39, 9.19, 0.08]]}}, "density": {"method": "The volume that VASP's r²SCAN+rVV10 gave after the learned potential's quench.", "known_error": "It was about 4% under the measured density in 32 chalcogenide glasses and films.", "g_per_cm3": 2.8}, "thermal_conductivity": {"method": "Calculated by the harmonic theory of Allen and Feldman, in r²SCAN+rVV10 without spin, by our plane-wave PAW DFT code. That relaxed the cell's atoms again at its volume, to 0.003 eV/Å, and found its force constants by perturbation theory, at 300 eV and Γ. They were interpolated to 4×4×4 wavevectors, with the long-ranged forces of the Born charges. A mode's diffusivity sums its couplings to the others by the heat flux, and we gave that sum's delta function a Gaussian's standard deviation of 0.58 meV, which is four spacings of the lower half of the modes. The modes have Bose–Einstein statistics, and the structure is frozen at every temperature. Anharmonicity, the long free paths of sound waves, any electrons' heat and a film's interfaces are left out.", "known_error": "It usually reads low, and it failed its check on changes. For about 35 chalcogenide glasses and films at room temperature, it gave a median of about 0.75 of the measured value, and 0.6 to 1.15 for eight in ten. Most bulk selenides read about 0.7, as did Ge₂Sb₂Te₅, the best-measured film, while one laboratory's films and two Te-rich glasses mostly read high. It followed the changes among bulk Ge–Ga–Se glasses, but among like tellurides it did worse than assuming none. Other temperatures are unchecked, and many such glasses soften or crystallise below 600 K.", "at_300_k_w_per_m_k": 0.174, "along_x_y_and_z_at_300_k_w_per_m_k": [0.198, 0.118, 0.208], "by_temperature_w_per_m_k": {"100 K": 0.147, "150 K": 0.161, "200 K": 0.168, "250 K": 0.172, "300 K": 0.174, "400 K": 0.177, "500 K": 0.178, "600 K": 0.179}}, "dielectric_response": {"method": "Perturbation theory in r²SCAN+rVV10 by our DFT code, on one shifted k-point, with the ions' part from the harmonic modes at Γ. One soft mode can dominate that part in a cell.", "known_error": "These weren't checked against measurements, and defect levels in a quenched cell's gap can inflate them. In 99 chalcogenide cells the electronic constant was a median 6% above that of a method in VASP, and the static one 9%.", "electronic_dielectric_constant": 4.78, "static_dielectric_constant": 6.2, "mean_born_charges_e": {"Ge": 2.45, "S": -0.77, "Se": -0.32}}, "run_times": ["r²SCAN+rVV10 relaxation, perturbation theory with a field and Allen–Feldman sums in our DFT code (100 atoms): 591 s on 16 vCPUs (AMD EPYC)."]}